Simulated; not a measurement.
{"formula": "BaMoO4", "space_group": "I4_1/a", "property": "an insulator's quasiparticle gap, as photoemission measures it", "method": {"name": "a repeat of G₀W₀, starting from the crystal as relaxed in r²SCAN", "program": "VASP 6.6.1", "settings": {"start": "r²SCAN"}, "as_run": ["G₀W₀ was repeated only on a coarser k-mesh and with the smaller bases, with no estimate of the repeat's own error. The corrections for finer meshes and for the largest basis are our DFT code's in both results, and are unchecked."], "by_quantity": ["band gap, least direct gap: G₀W₀ from r²SCAN"], "the_first_calculation_in_general": "One step of many-body perturbation theory corrects a starting functional's band edges for screened exchange and correlation. Excitons, phonons and spin–orbit coupling, which usually lower absorption edges, are left out. Started from r²SCAN it averaged 0.1 eV above 24 simple solids' measured gaps, and started from HSE06 0.3, scattering by 0.2. From r²SCAN, shallow filled d levels left gaps too narrow, by 1.4 eV in CuCl and 0.5 in ZnO, probably partly because our basis is incomplete. Our DFT code calculates the quasiparticle levels. Our own scripts extrapolate them in plane waves and k-points, interpolate the corrections onto the crystal's denser bands, and for heavy atoms may estimate spin–orbit coupling from its effect in r²SCAN."}, "notes": ["VASP repeated G₀W₀ from r²SCAN on the ground state's structure, with its own PAW files, on 4 k-points. VASP also repeated the runs that extrapolate the basis, up to a cutoff of 165 eV in the screening, on a coarse mesh. The corrections for finer meshes and higher cutoffs are our DFT code's."], "caution": "Some of these results are doubtful; see the notes after them.", "structure": {"origin_choice": 2, "cell": {"a": 5.615, "c": 12.761}, "sites": [["Ba", "4a", 0, 0.25, 0.125], ["Mo", "4b", 0, 0.25, 0.625], ["O", "16f", 0.1209, 0.0177, 0.7025]], "relaxed_in": "r²SCAN", "starting_structure": "a measured one from the Crystallography Open Database"}, "values": {"band_gap_by_G₀W₀_from_r²SCAN_in_eV": 6.57, "least_direct_gap_by_G₀W₀_from_r²SCAN_in_eV": 6.57, "excess_of_the_least_direct_gap_over_the_band_gap_by_G₀W₀_from_r²SCAN_in_eV": 0}, "notes_on_the_results": {"notes": ["Band gap by G₀W₀: 6.57 eV with VASP's runs in place of those of our DFT code, against 6.61 from our DFT code alone.", "G₀W₀ was repeated only on a coarser k-mesh and with the smaller bases, with no estimate of the repeat's own error. The corrections for finer meshes and for the largest basis are our DFT code's in both results, and are unchecked."]}, "run_times": {"this_calculation": ["VASP, G₀W₀@r²SCAN quasiparticle energies with their ground state, 3 runs (12 atoms, 4 k-points): from 2.7 min (544 bands, 105 eV screening cutoff) to 4.2 min (1,024 bands, 165 eV screening cutoff) on 16 vCPUs (AMD EPYC), summing to 11 min."]}}